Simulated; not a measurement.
{"formula": "C11H18N8O3", "space_group": "Pmn2_1", "property": "electric field gradients and quadrupole couplings", "method": {"name": "r²SCAN+rVV10", "program": "dft", "known_error": "In our tests on 74 crystals, 83 quadrupole couplings of various elements lay typically 10% from the measured ones, and within 25% four times in five, though small ones can be far off."}, "notes": ["The gradients are for atoms at rest. Vzz is the tensor's principal value of largest size. A coupling is the size of eQVzz/h, for the isotope's tabulated quadrupole moment Q (Stone, IAEA, INDC(NDS)-0833, 2021). A site's number counts its element's sites in the structure's order.", "Our tests had no ²H, and no ¹⁴N in a molecule. Where water or a CH₃, NH₃ or NH₄ group turns, a measured coupling is an average, and can be far smaller.", "The remaining notes are on the crystal's structure and ground state.", "In a crystal of molecules, the gap in r²SCAN+rVV10 was typically 35 to 45% narrower than by G₀W₀ in our tests."], "caution": "Some of these results are doubtful; see the notes after them.", "structure": {"cell": {"a": 9.45, "b": 8.804, "c": 8.684}, "sites": [["C", "2a", 0, 0.0544, 0], ["C", "2a", 0, 0.0529, 0.1773], ["C", "2a", 0, 0.2087, 0.2529], ["C", "2a", 0, 0.2701, 0.7494], ["C", "2a", 0, 0.6542, 0.2763], ["C", "2a", 0, 0.8599, 0.771], ["C", "2a", 0, 0.8859, 0.9438], ["C", "4b", 0.1193, 0.5533, 0.0726], ["C", "4b", 0.134, 0.1259, 0.9388], ["H", "2a", 0, 0.1968, 0.3779], ["H", "2a", 0, 0.7376, 0.749], ["H", "4b", 0.0913, 0.7707, 0.451], ["H", "4b", 0.0938, 0.9073, 0.7156], ["H", "4b", 0.0931, -0.0113, 0.2136], ["H", "4b", 0.0939, 0.2741, 0.221], ["H", "4b", 0.0936, 0.8345, 0.9961], ["H", "4b", 0.1654, 0.443, 0.5535], ["H", "4b", 0.2162, 0.2675, 0.7697], ["H", "4b", 0.245, 0.4821, 0.8955], ["O", "2a", 0, 0.3595, 0.6411], ["O", "4b", 0.2497, 0.0982, 0.9949], ["N", "2a", 0, 0.515, 0.999], ["N", "2a", 0, 0.7215, 0.4144], ["N", "4b", 0.1236, 0.2178, 0.8119], ["N", "4b", 0.1261, 0.622, 0.2119], ["N", "4b", 0.2426, 0.5221, 1.0044]], "relaxed_in": "r²SCAN+rVV10", "starting_structure": "a measured one from the Crystallography Open Database"}, "values": {"sites": {"C1": {"Vzz_1e21_V_per_m2": 0.69, "asymmetry": 0.9}, "C2": {"Vzz_1e21_V_per_m2": 1.47, "asymmetry": 0.54}, "C3": {"Vzz_1e21_V_per_m2": 0.65, "asymmetry": 0.35}, "C4": {"Vzz_1e21_V_per_m2": 2.77, "asymmetry": 0.47}, "C5": {"Vzz_1e21_V_per_m2": 3.0, "asymmetry": 0.08}, "C6": {"Vzz_1e21_V_per_m2": 0.83, "asymmetry": 0.11}, "C7": {"Vzz_1e21_V_per_m2": 1.9, "asymmetry": 0.31}, "C8": {"Vzz_1e21_V_per_m2": 2.97, "asymmetry": 0.15}, "C9": {"Vzz_1e21_V_per_m2": 3.89, "asymmetry": 0.66}, "H1": {"Vzz_1e21_V_per_m2": 2.81, "asymmetry": 0.02, "isotope": "2H", "quadrupole_coupling_size_MHz": 0.194, "highest_NQR_line_MHz": 0.147}, "H2": {"Vzz_1e21_V_per_m2": 2.76, "asymmetry": 0.03, "isotope": "2H", "quadrupole_coupling_size_MHz": 0.191, "highest_NQR_line_MHz": 0.145}, "H3": {"Vzz_1e21_V_per_m2": 3.24, "asymmetry": 0.19, "isotope": "2H", "quadrupole_coupling_size_MHz": 0.224, "highest_NQR_line_MHz": 0.179}, "H4": {"Vzz_1e21_V_per_m2": 2.73, "asymmetry": 0.04, "isotope": "2H", "quadrupole_coupling_size_MHz": 0.189, "highest_NQR_line_MHz": 0.144}, "H5": {"Vzz_1e21_V_per_m2": 2.75, "asymmetry": 0.04, "isotope": "2H", "quadrupole_coupling_size_MHz": 0.19, "highest_NQR_line_MHz": 0.144}, "H6": {"Vzz_1e21_V_per_m2": 2.79, "asymmetry": 0.03, "isotope": "2H", "quadrupole_coupling_size_MHz": 0.193, "highest_NQR_line_MHz": 0.146}, "H7": {"Vzz_1e21_V_per_m2": 2.73, "asymmetry": 0.04, "isotope": "2H", "quadrupole_coupling_size_MHz": 0.189, "highest_NQR_line_MHz": 0.143}, "H8": {"Vzz_1e21_V_per_m2": 3.22, "asymmetry": 0.2, "isotope": "2H", "quadrupole_coupling_size_MHz": 0.222, "highest_NQR_line_MHz": 0.178}, "H9": {"Vzz_1e21_V_per_m2": 2.3, "asymmetry": 0.23, "isotope": "2H", "quadrupole_coupling_size_MHz": 0.159, "highest_NQR_line_MHz": 0.129}, "H10": {"Vzz_1e21_V_per_m2": 3.58, "asymmetry": 0.15, "isotope": "2H", "quadrupole_coupling_size_MHz": 0.247, "highest_NQR_line_MHz": 0.195}, "O1": {"Vzz_1e21_V_per_m2": -13.3, "asymmetry": 0.51, "isotope": "17O", "quadrupole_coupling_size_MHz": 8.21, "highest_NQR_line_MHz": 2.35}, "O2": {"Vzz_1e21_V_per_m2": -15.1, "asymmetry": 0.08, "isotope": "17O", "quadrupole_coupling_size_MHz": 9.36, "highest_NQR_line_MHz": 2.8}, "N1": {"Vzz_1e21_V_per_m2": -5.84, "asymmetry": 0.99, "isotope": "14N", "quadrupole_coupling_size_MHz": 2.89, "highest_NQR_line_MHz": 2.88}, "N2": {"Vzz_1e21_V_per_m2": -6.99, "asymmetry": 0.37, "Vzz_axis": "at 80° to the line to its nearest atom, an H", "isotope": "14N", "quadrupole_coupling_size_MHz": 3.46, "highest_NQR_line_MHz": 2.91}, "N3": {"Vzz_1e21_V_per_m2": -5.99, "asymmetry": 0.51, "Vzz_axis": "at 85° to the line to its nearest atom, an H", "isotope": "14N", "quadrupole_coupling_size_MHz": 2.96, "highest_NQR_line_MHz": 2.59}, "N4": {"Vzz_1e21_V_per_m2": 5.68, "asymmetry": 0.58, "Vzz_axis": "at 32° to its shortest bond (to C)", "isotope": "14N", "quadrupole_coupling_size_MHz": 2.81, "highest_NQR_line_MHz": 2.51}, "N5": {"Vzz_1e21_V_per_m2": -7.26, "asymmetry": 0.32, "Vzz_axis": "at 87° to the line to its nearest atom, an H", "isotope": "14N", "quadrupole_coupling_size_MHz": 3.59, "highest_NQR_line_MHz": 2.98}}}, "ground_state": {"method": "r²SCAN+rVV10", "program": "dft", "energy_above_hull_meV_per_atom": 86, "magnetic_order": "none"}, "notes_on_the_results": {"notes": ["By Löwdin's projections, N2's p orbital along the axis of Vzz holds 1.66 electrons, and the two across it 1.29 each on average; N3's p orbital along the axis of Vzz holds 1.56 electrons, and the two across it 1.25 each on average; N5's p orbital along the axis of Vzz holds 1.67 electrons, and the two across it 1.29 each on average. These counts move charge from anions to cations, so they compare only between sites with like neighbours, and to about 0.03 electron. In our tests such counts followed large changes of a gradient, but not always those of about 10%.", "Where the asymmetry is near 1, Vzz's sign and axis say little."]}, "run_times": {"this_property": ["r²SCAN+rVV10 single point with electric field gradients (80 atoms, 54 k-points): 34 s on 16 vCPUs (Intel Xeon).", "r²SCAN+rVV10 single point (80 atoms, 54 k-points): 2.1 min on 16 vCPUs (Intel Xeon).", "Together these used 42 vCPU-minutes."]}}